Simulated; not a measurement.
{"formula": "Na2Ba(SeO3)2", "space_group": "P-1", "property": "band gap", "method": {"name": "HSE06, without phonons or spin–orbit coupling, but for the values that name the coupling", "program": "our DFT code", "known_error": "In our tests on crystals other than halides to which it gave 4 to 6 eV, HSE06 missed 14 measured band gaps by 0.4 eV on average, nearly always too narrow, and 28 edges of absorption by as much, either way."}, "notes": ["HSE06's band edges were sought on its k-mesh, at points where the ground state's bands lie at or near their edges, and where its own levels pointed to a narrower gap. So a place that symmetry doesn't fix is usually taken from those bands, and is only rough.", "Coordinates of k are in the reciprocal axes of the conventional cell."], "values": {"band_gap_eV": 5.7, "gap_type": "indirect", "valence_top_at": "near k = (0.44, 0.12, 0.66)", "conduction_bottom_at": "zone-boundary point k = (0.5, 0.5, 0)", "least_direct_gap_eV": 5.77, "least_direct_gap_at": "near k = (0.53, 0.41, 0.28)", "band_gap_with_spin_orbit_eV": 5.69}, "structure": {"cell": {"a": 4.728, "b": 5.805, "c": 7.69, "alpha": 79.73, "beta": 73.66, "gamma": 67.41}, "sites": [["Na", "2i", 0.4918, 0.6865, 0.3239], ["Ba", "1a", 0, 0, 0], ["Se", "2i", 0.161, 0.2911, 0.3379], ["O", "2i", 0.1169, 0.5772, 0.221], ["O", "2i", 0.1995, 0.7271, 0.6342], ["O", "2i", 0.3847, 0.0839, 0.1774]], "relaxed_in": "r²SCAN", "starting_structure": "a calculated one from the Alexandria database"}, "ground_state": {"method": "r²SCAN", "program": "our DFT code", "energy_above_hull_meV_per_atom": 65, "band_gap_eV": 4.76, "magnetic_order": "none"}, "repeats": [{"of": "relaxation and ground state", "report": ["VASP relaxed Na₂Ba(SeO₃)₂ again in r²SCAN, from our DFT code's structure but with its own starting spins, with VASP's own PAW files and energies of the elements. Our DFT code's values are in brackets.", "It has space group P-1, with a = 4.721 Å (4.728 Å), b = 5.804 Å (5.805 Å), c = 7.687 Å (7.690 Å), α = 79.48° (79.73°), β = 73.61° (73.66°), γ = 67.38° (67.41°), and no atom shifted by more than 0.015 Å within the cell.", "Formation energy: −1.743 eV per atom (−1.732).", "Volume: 16.90 Å³ per atom (16.94).", "Gap in HSE06: 5.68 eV (5.70).", "Gap in r²SCAN: 4.73 eV (4.76).", "For the gap, VASP ran HSE06 on a coarse k-mesh. Its gap is corrected by the change in our DFT code's from that mesh to the ground state's, which is under 0.01 eV."], "run_times": {"this_calculation": ["The learned potential PET-OMat, finite-difference Hessian to precondition DFT's relaxation (11 atoms): 15 s on 4 vCPUs (AMD EPYC).", "Our DFT code, HSE06 single point with band energies (11 atoms, 18 k-points, bands at 3 k-points): 11 s on 16 vCPUs (Intel Xeon)."]}}, {"of": "a study of the band edges with spin–orbit coupling", "report": ["VASP calculated the crystal again in r²SCAN with spin–orbit coupling, self-consistently and with no atom moved. VASP's levels were taken at the k-points of our DFT code's edges. The bands without the coupling are our DFT code's.", "Band gap with the coupling: 4.75 eV, indirect, from a point near k = (0.46, 0.12, 0.67) to the zone-boundary point k = (0.5, 0.5, 0). Here k is in the reciprocal axes of the conventional cell.", "Without the coupling, neither edge is a threefold level that lies clear of the other bands, so no split-off energy is given.", "The crystal has an inversion, which with time reversal keeps every level twofold, so no band's spins are split."]}], "notes_on_the_results": {"notes": ["The gap with spin–orbit coupling is HSE06's, less the 0.01 eV that the coupling takes from the gap in r²SCAN on this structure."]}, "run_times": {"this_property": ["Our DFT code, HSE06 single point with band energies (11 atoms, 32 k-points, bands at 7 k-points): 28 s on 16 vCPUs (Intel Xeon).", "Our DFT code, r²SCAN+SOC single point with band energies (11 atoms, 60 k-points, with a search for the band edges over many further k-points): 12 s on 16 vCPUs (Intel Xeon).", "Together these used 11 vCPU-minutes.", "Of these, the runs added for a study of the band edges with spin–orbit coupling (methods run: r²SCAN+SOC) used 3.2 vCPU-minutes.", "A calculation may also rest on runs that weren't added for it."]}}